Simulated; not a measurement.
{"formula": "Na2V3F8", "space_group": "C2/m", "property": "effective masses", "method": {"name": "r²SCAN+U without spin–orbit coupling or phonons, as the bare bands' conductivity masses, averaged over each edge's carriers at 300 K", "program": "The DFT code and BoltzTraP2 26.3.1"}, "notes": ["A carrier's mass is the harmonic mean over directions.", "The distance to the next band is the least at one k-point, among the states within 0.1 eV of the edge.", "The masses are averaged over magnetic domains.", "The moments are held in their order, which a real crystal may have lost at 300 K. Another order, even of nearly the same energy, can halve or double a heavy mass.", "Values are capped at 50 mₑ. A heavier mass is only rough, and the interpolation's noise can make it far too light.", "These masses can depend strongly on the U, and with the same U two codes differed by a quarter in one of our tests. Real carriers in such a crystal may hop as small polarons, which are left out.", "The remaining notes are on the crystal's structure and ground state.", "In our tests on five chlorides and bromides, the gap in r²SCAN with a U was up to 1.5 eV too narrow. We have tested no fluoride, whose gap may be several eV too narrow.", "r²SCAN+U can choose the wrong magnetic order, or give one to a crystal that really has none."], "caution": "Some of these results are doubtful; see the notes after them.", "structure": {"cell": {"a": 11.192, "b": 6.308, "c": 5.275, "beta": 109.32}, "sites": [["Na", "4i", 0.2777, 0, 0.8508], ["V", "2a", 0, 0, 0], ["V", "4h", 0, 0.2587, 0.5], ["F", "4i", 0.1026, 0, 0.4162], ["F", "4i", 0.3936, 0, 0.577], ["F", "8j", 0.1131, 0.2247, 0.8999]], "relaxed_in": "r²SCAN+U (U = 1 eV on V)", "starting_structure": "a calculated one from the Alexandria database"}, "values": {"electron_mass_mₑ": 0.6, "electron_masses_by_direction_mₑ": {"at 5° from the normal to the ab plane": 0.59, "along b": 0.6, "at 5° from a": 0.61}, "electron_density_of_states_mass_mₑ": 0.6, "effective_density_of_conduction_states_at_300_K_per_cm3": 1.2e+19, "distance_to_the_next_conduction_band_of_its_spin_eV": 0.92, "hole_mass_mₑ": "over 50", "hole_masses_by_direction_mₑ": {"at 4° from c": "over 50", "at 4° from the normal to the bc plane": "over 50", "along b": "over 50"}, "hole_density_of_states_mass_mₑ": 28, "effective_density_of_valence_states_at_300_K_per_cm3": 3.7e+21, "distance_to_the_next_valence_band_of_its_spin_eV": 0.04}, "ground_state": {"method": "r²SCAN+U", "program": "dft", "energy_above_hull_meV_per_atom": 33, "magnetic_order": "antiferromagnetic"}, "notes_on_the_results": {"notes": ["Holes: 97 mₑ at 4° from c, 840 at 4° from the normal to the bc plane and 1700 along b, with a harmonic mean of 250. Their density-of-states mass, with all bands and valleys, is 28.1 mₑ. At the edge's own wavevector, the next band of its spin lies 0.07 eV lower. Among the states within 0.1 eV of the edge, that vertical distance falls to about 0.04 eV.", "The magnetic cell is twice as large as the crystal's primitive cell. That folds the bands, so the next band can be the same one, brought from another wavevector."], "on_the_method": {"known_error": "We have no test on magnets or on bands as narrow as its holes', whose masses depend strongly on the functional and the U, and whose real carriers often hop as small polarons."}}, "run_times": {"this_property": ["r²SCAN+U single point with band energies, 5 runs (26 atoms, 126 k-points, spin-polarised): from 37 s to 2.0 min (both of those: bands at 320 k-points) on 16 vCPUs, summing to 6.7 min.", "BoltzTraP2, band interpolation and Boltzmann transport (26 atoms, 20 bands, 477 irreducible k-points): 16 s on 4 vCPUs (AMD EPYC).", "Together these used 1.8 vCPU-hours."]}}